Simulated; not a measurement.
{"formula": "RbNiCrF6", "space_group": "P312", "property": "refractive index and optical absorption", "method": {"name": "r²SCAN+U by independent particles, moved to HSE06's gap, without excitons, local fields, phonons or spin–orbit coupling", "program": "dft", "known_error": "We have no test on magnets, and in our tests on 54 other crystals with direct gaps over 1.2 eV, it missed the refractive index measured below the gap by 3% on average."}, "notes": ["In a magnet one shift for all transitions is crude, and those within an ion's own shell, which colour many such crystals, are missing.", "The onsets share the error of HSE06's gap. In our tests on 44 magnetic insulators of 3d metals, HSE06 missed the measured gap, mostly an edge of absorption, by 0.7 eV on average, and was usually too wide.", "Coordinates of k are in the reciprocal axes of the conventional cell.", "The remaining notes are on the crystal's structure and ground state.", "In our tests on five chlorides and bromides, the gap in r²SCAN with a U was up to 1.5 eV too narrow. We have tested no fluoride, whose gap may be several eV too narrow.", "r²SCAN+U can choose the wrong magnetic order, or give one to a crystal that really has none."], "caution": "The crystal's structure or ground state is in some doubt; see the notes after the results.", "structure": {"cell": {"a": 5.225, "c": 6.148}, "sites": [["Rb", "1a", 0, 0, 0], ["Ni", "1d", "1/3", "2/3", 0.5], ["Cr", "1f", "2/3", "1/3", 0.5], ["F", "6l", 0.3782, 0.0137, 0.3258]], "relaxed_in": "r²SCAN+U (U = 2.4 eV on Ni and 1 eV on Cr)", "starting_structure": "a calculated one from the Alexandria database"}, "values": {"refractive_index_at_long_wavelengths": 1.45, "electronic_permittivity": 2.09, "refractive_index_at_589_nm": 1.46, "refractive_index_at_589_nm_by_polarisation": {"across c": 1.46, "along c": 1.44}, "birefringence_at_long_wavelengths": 0.019, "birefringence_at_589_nm": 0.02, "abbe_number": 72, "onset_of_direct_absorption_at_1_per_μm_eV": 5.81, "onset_above_band_gap_eV": 0.06, "onset_of_direct_absorption_at_10_per_μm_eV": 8.38, "direct_absorption_at_589_nm_per_μm": 0, "efficiency_of_an_ideal_solar_cell_0.5_μm_thick_by_direct_absorption_percent": 0.0}, "ground_state": {"method": "r²SCAN+U", "program": "dft", "energy_above_hull_meV_per_atom": 17, "magnetic_order": "ferrimagnetic", "kind_of_order_is_decided_in_this_method": false}, "notes_on_the_results": {"notes": ["Every transition is moved up by 1.65 eV, which makes the least direct gap 5.75 eV, as in HSE06. That is also its band gap.", "The transition across r²SCAN+U's least direct gap, at a point near k = (0.33, 0.33, 0.34), is weak: its Kane energy 2|p|²/m is 0.02 eV, as a mean over polarisations (0.00 across c and 0.05 along c). No transition at that point up to 3.0 eV higher has a mean Kane energy of 1 eV.", "The polarisations' onsets lie close together: their spread, from where one reaches 1 per μm to where all do, is 0.05 eV.", "Up to 13 eV, the mean ε₂, smoothed by 0.1 eV, has 5 peaks, of which the lowest in energy and the most prominent are 0.15 at 6.9 eV, 1.8 at 9.1 eV, 2.7 at 10.2 eV and 1.1 at 11.8 eV.", "The remaining notes are on the crystal's structure and ground state.", "The crystal lies 17 meV per atom above another structure of this formula, one from the Materials Project in space group Imma.", "The magnetic order is undecided, since the lowest states are too close to rank with confidence."]}, "run_times": {"this_property": ["HSE06 single point with band energies (9 atoms, 48 k-points, bands at 4 k-points, spin-polarised): 42 s on 16 vCPUs (Intel Xeon).", "r²SCAN+U single point with independent-particle optics (9 atoms, 294 k-points, 83 bands, k·p interpolation between the k-points, spin-polarised): 2.1 min on 4 vCPUs (Intel Xeon).", "r²SCAN+U single point with independent-particle optics (9 atoms, 294 k-points, 1 k-point for the optics, 28 empty bands, spin-polarised): 92 s on 4 vCPUs (Intel Xeon).", "Together these used 26 vCPU-minutes."]}}